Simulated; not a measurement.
{"formula": "SrPt2AlSn", "space_group": "P4/nmm", "property": "relaxed structure and formation energy", "method": {"name": "r²SCAN", "program": "our DFT code", "known_error": "On alloys and other crystals with few anions or none in our tests, it missed measured formation enthalpies by 0.05 eV per atom and volumes by 1.5% on average. Its competing phases and elements may have used any of our builds. Put on one zero, their energies agreed within 0.13 meV per atom in nine of ten, but about one magnetic run in fifty ended in another state."}, "notes": ["The values with spin–orbit coupling rest on a further run, with no atom moved. All the others leave it out. In our tests on six compounds, our DFT code and VASP differed by 0.01 eV per atom on average in the coupling's effect on the formation energy.", "The hull is built from a list of measured and predicted phases of these elements, in the same method. Most of those were relaxed by a learned potential and then loosely by DFT, which in a few left the potential's cell as it was.", "In our tests the cohesive energies of 22 transition metals missed by 0.4 eV per atom on average, and a compound carries its elements' errors in proportion.", "The states at the Fermi level are averaged over about 0.1 eV.", "A label such as Pt1 counts that element's sites, in the structure's order.", "The formation energy is relative to fcc Sr (ferromagnetic in r²SCAN, unlike the real metal; the moments lower that metal by about 8 meV per Sr atom), fcc Pt, fcc Al and grey Sn.", "Our list of phases has no other structure of this formula, so none was compared.", "r²SCAN puts grey tin, the reference for Sn, about 0.1 eV per atom too far below white tin, the metal (against the real difference in Mehl et al., arXiv:2010.07168). So a metal's formation energy can be about 0.1 eV too high for each Sn atom, as our fit to measured intermetallics also finds, with a wide scatter. That changes its energy above the hull only where elemental Sn is a competing phase."], "caution": "Some of these results are doubtful; see the notes after them.", "structure": {"origin_choice": 2, "cell": {"a": 4.43, "c": 10.934}, "sites": [["Sr", "2c", 0.25, 0.25, 0.2556], ["Pt", "2a", 0.75, 0.25, 0], ["Pt", "2c", 0.25, 0.25, 0.6156], ["Al", "2b", 0.75, 0.25, 0.5], ["Sn", "2c", 0.25, 0.25, 0.8644]], "relaxed_in": "r²SCAN", "before_relaxation": {"source": "a guess, made by putting other elements into a known structure and scaling its cell", "space_group": "P4/nmm", "origin_choice": 2, "cell": {"a": 4.507, "c": 10.827}, "sites": [["Sr", "2c", 0.25, 0.25, 0.2353], ["Pt", "2a", 0.75, 0.25, 0], ["Pt", "2c", 0.25, 0.25, 0.6552], ["Al", "2b", 0.75, 0.25, 0.5], ["Sn", "2c", 0.25, 0.25, 0.8853]]}}, "values": {"formation_energy_eV_per_atom": -0.927, "energy_above_hull_meV_per_atom": 77, "cohesive_energy_eV_per_atom": 4.93, "band_gap_eV": 0.0, "states_at_fermi_level_per_eV_per_atom": 0.57, "unenhanced_sommerfeld_coefficient_mJ_per_K2_per_mol_of_atoms": 1.35, "density_g_per_cm3": 9.65, "volume_Å3_per_atom": 21.45, "magnetic_order": "none", "formation_energy_with_spin_orbit_eV_per_atom": -0.903, "band_gap_with_spin_orbit_eV": 0.0, "states_at_fermi_level_with_spin_orbit_per_eV_per_atom": 0.58, "dimensions_of_bonding": 3, "is_polar": false, "nearest_neighbours_Å": {"Pt–Al": 2.55, "Pt–Sn": 2.67, "Sr–Sn": 3.4}, "neighbours": {"Sr": "4 Sn at 3.40 Å, 8 Pt (4 at 3.43 and 4 at 3.57 Å) and 4 Al at 3.47 Å", "Pt1": "4 Sn at 2.67 Å, 4 Pt at 3.13 Å and 4 Sr at 3.57 Å", "Pt2": "4 Al at 2.55 Å, 1 Sn at 2.72 Å and 4 Sr at 3.43 Å", "Al": "4 Pt at 2.55 Å, 4 Al at 3.13 Å and 4 Sr at 3.47 Å", "Sn": "5 Pt (4 at 2.67 and 1 at 2.72 Å) and 4 Sr at 3.40 Å"}, "lowest_mixture_of_other_formulas": [{"formula": "SrPtSn", "space_group": "Pnma", "share_of_atoms": 0.6, "formation_energy_eV_per_atom": -0.934, "structure_is_from": "the Materials Project"}, {"formula": "PtAl", "space_group": "P2_13", "share_of_atoms": 0.4, "formation_energy_eV_per_atom": -1.11, "structure_is_from": "the Materials Project"}], "energy_above_that_mixture_meV_per_atom": 77}, "notes_on_the_results": {"notes": ["DFT reaches this structure both by itself and after a learned potential has taken the relaxation's first steps. No distortion of lower symmetry was looked for, except any that an order of spins or orbitals brings, so the crystal may be unstable against one.", "The crystal's relaxation moved far from the starting structure.", "No lower state came from starting with parallel or opposed spins."]}, "run_times": {"relaxation_and_ground_state": ["The learned potential PET-MAD, first guess at the structure, which DFT may not use (10 atoms): 11 s on 4 vCPUs (AMD EPYC).", "Our DFT code, r²SCAN single point, 9 runs: from 7 s (10 atoms, 144 k-points, light settings) to 35 s (20 atoms, 72 k-points, spin-polarised, light settings) on 4 vCPUs (AMD EPYC), summing to 2.5 min.", "Our DFT code, r²SCAN single point, 2 runs (20 atoms, 72 k-points, spin-polarised, light settings): 16 s each on 16 vCPUs (AMD EPYC).", "Our DFT code, r²SCAN relaxation, 2 runs (10 atoms): 8 s (192 k-points, 7 steps) and 15 s (384 k-points, 5 steps) on 16 vCPUs.", "Our DFT code, r²SCAN relaxation (10 atoms, 72 k-points, 7 steps): 14 s on 4 vCPUs (AMD EPYC).", "Our DFT code, r²SCAN single point with band energies (10 atoms, 200 k-points, bands at 121 k-points): 10 s on 16 vCPUs (AMD EPYC).", "Our DFT code, r²SCAN single point with density of states (10 atoms, 147 k-points, 1,176-point k-mesh for the density of states): 9 s on 16 vCPUs (AMD EPYC).", "Our DFT code, r²SCAN+SOC single point with density of states (10 atoms, 147 k-points, 1,176-point k-mesh for the density of states): 24 s on 16 vCPUs (AMD EPYC).", "Together these used 38 vCPU-minutes."]}}